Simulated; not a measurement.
{"formula": "SrAgTeF", "space_group": "P4/nmm", "property": "refractive index and optical absorption", "method": {"name": "r²SCAN by independent particles, moved to HSE06's gap, without excitons, local fields, phonons or spin–orbit coupling", "program": "dft", "known_error": "In our tests on 54 crystals with direct gaps over 1.2 eV, it missed the refractive index measured below the gap by 3% on average, while Abbe numbers were about a quarter too high, and absorption near the edge was often only half the measured."}, "notes": ["If p, d or f levels of Te form a band edge, spin–orbit coupling mixes them, which can shrink the spread between polarisations.", "The onsets share the error of HSE06's gap. In our tests on 80 compounds of Cu or Ag, HSE06 missed the measured gap by 0.35 eV on average, and was usually too narrow.", "The remaining notes are on the crystal's structure and ground state.", "r²SCAN puts Cu's and Ag's filled d levels too high, so such a compound's gap is typically 0.6 to 1.1 eV too narrow, and can close.", "With spin–orbit coupling a gap in r²SCAN is usually too narrow, so it needn't be nearer the real one than the gap without."], "caution": "Some of these results are doubtful; see the notes after them.", "values": {"refractive_index_at_long_wavelengths": 2.45, "electronic_permittivity": 6.0, "refractive_index_at_589_nm": 2.68, "refractive_index_at_589_nm_by_polarisation": {"across c": 2.71, "along c": 2.62}, "birefringence_at_long_wavelengths": 0.008, "birefringence_at_589_nm": 0.083, "abbe_number": null, "onset_of_direct_absorption_at_1_per_μm_eV": 2.26, "onset_above_band_gap_eV": 0.04, "onset_of_direct_absorption_at_10_per_μm_eV": 3.29, "direct_absorption_at_589_nm_per_μm": 0, "efficiency_of_an_ideal_solar_cell_0.5_μm_thick_by_direct_absorption_percent": 16.3}, "structure": {"origin_choice": 2, "cell": {"a": 4.333, "c": 9.692}, "sites": [["Ag", "2a", 0.75, 0.25, 0], ["Sr", "2c", 0.25, 0.25, 0.3656], ["Te", "2c", 0.25, 0.25, 0.8013], ["F", "2b", 0.75, 0.25, 0.5]], "relaxed_in": "r²SCAN", "starting_structure": "a calculated one from the Materials Project"}, "ground_state": {"method": "r²SCAN", "program": "dft", "energy_above_hull_meV_per_atom": 0, "magnetic_order": "none"}, "notes_on_the_results": {"notes": ["Every transition is moved up by 0.36 eV, which makes the least direct gap 2.22 eV, as in HSE06. That is also its band gap.", "The transition across r²SCAN's least direct gap, at Γ, is allowed: its Kane energy 2|p|²/m is 3.5 eV, as a mean over polarisations (5.3 across c and 0.00 along c). That is summed over the 2 transitions within about 0.03 eV of the lowest.", "Some polarisation reaches 1 per μm at 2.24 eV, and at 3.34 eV all of them do, a spread of 1.10 eV. By axis, it is first reached at 2.24 eV across c and 3.34 eV along c.", "Up to 9 eV, the mean ε₂, smoothed, has peaks of 2.6 at 3.5 eV, 16 at 5.3 eV, 7.4 at 6.1 eV and 4.9 at 7.8 eV.", "The mean index rises by 0.1872 from 656 to 486 nm, for an Abbe number of 9.0, which doesn't count, since the crystal absorbs at or near those wavelengths.", "Sunlight (AM1.5G) offers 10.3 mA/cm² above the band gap of 2.22 eV, of which a film 500 nm thick on a mirror, with no reflection at its front, absorbs 9.2. With only the radiative loss of a perfect absorber with that gap, a film's efficiency would be 16.3%.", "Spin–orbit coupling, which is left out, narrows the least direct gap by 0.24 eV, and may move the onsets by as much. The absorption at 589 nm could then be much stronger."]}, "run_times": {"this_property": ["HSE06 single point (8 atoms, 64 k-points): 26 s on 16 vCPUs (Intel Xeon).", "r²SCAN single point with independent-particle optics, 2 runs (8 atoms, 100 k-points): 14 s (1 k-point for the optics, 25 empty bands) and 3.7 min (45 empty bands) on 4 vCPUs (Intel Xeon).", "Together these used 23 vCPU-minutes."]}}